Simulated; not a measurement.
{"formula": "MgCd3Te4", "space_group": "I-42m", "property": "point defect", "of": {"defect": "Cd on Te's site"}, "method": {"name": "r²SCAN+rVV10 supercell at one k-point, searched from several starting structures in PBEsol, corrected for its size, and set against HSE06's band edges", "program": "VASP 6.6.1, with our DFT code for the band edges and the permittivity, and pydefect 0.10.1 for the correction", "known_error": "This sort of defect wasn't checked systematically, but donors' levels deeper than 0.1 eV were 0.4 eV from measured ones on average, and anion vacancies' 0.6 eV; formation energies were 0.5 eV off for Schottky and Frenkel pairs, nearly all in halides, and a like calculation of neutral oxygen vacancies was 0.8 eV off."}, "notes": ["Charges from +2 to −4 were calculated, in a supercell of 48 atoms whose images lie 12.2 Å apart. There, at one mean-value k-point, away from Γ, VASP relaxed 20 defect structures with PBEsol, and then, with r²SCAN+rVV10, the best at each charge that the defect held. A relaxation stops, often at its first step in the second functional, once it is predicted to gain under 4 meV more in the first or 8 meV in the second, and that gain is counted. One that runs out of steps may have up to 50 meV left. The size correction (after Kumagai and Oba) uses a static permittivity of 9.5.", "The remaining notes are on the crystal's structure and ground state.", "The gap in r²SCAN+rVV10 is typically 20 to 30% too narrow, by our tests.", "With spin–orbit coupling a gap in r²SCAN+rVV10 is usually too narrow, so it needn't be nearer the real one than the gap without."], "caution": "Some of these results are doubtful; see the notes after them.", "values": {"host_band_gap_eV": 2.01, "stable_charges": [2, 0, -1], "further_charges_may_be_stable": true, "transition_levels": [{"charges": "+2/0", "above_valence_band_eV": 1.04, "below_conduction_band_eV": 0.97}, {"charges": "0/-1", "above_valence_band_eV": 1.91, "below_conduction_band_eV": 0.1}], "formation_energy_with_fermi_level_at_valence_band_top_eV": {"+2": 0.26, "+1": 1.34, "0": 2.35, "-1": 4.26, "-2": 6.31}, "formation_energy_with_fermi_level_in_mid_gap_eV": 2.27, "growth_for_these_energies": {"favours_the_defect": "most", "chemical_potentials_from_elements_at_0_K_eV": {"Cd": 0.0, "Te": -1.03}, "in_equilibrium_with": ["elemental Cd", "solid MgTe from the Materials Project"]}, "opposite_growth": {"chemical_potentials_from_elements_at_0_K_eV": {"Cd": -0.94, "Te": -0.09}, "in_equilibrium_with": ["solid CdTe from the Materials Project", "solid MgTe₂ from the Materials Project"], "adds_to_formation_energy_eV": 1.89}, "unpaired_electrons": {"+2": 0, "0": 0, "-1": 1}, "capture_of_a_carrier": {"charge_before": 0, "captures": "hole", "zero_phonon_line_eV": 1.01, "relaxation_energy_eV": 0.52, "mean_phonon_energy_meV": 11, "huang_rhys_factor": 45.4, "classical_barrier_to_nonradiative_capture_eV": 0.12, "emission_peak_if_radiative_eV": 0.49, "emission_width_at_300_K_eV": 0.39}}, "structure": {"cell": {"a": 6.497, "c": 12.993}, "sites": [["Mg", "2a", 0, 0, 0], ["Cd", "2b", 0, 0, 0.5], ["Cd", "4d", 0, 0.5, 0.25], ["Te", "8i", 0.2472, 0.2472, 0.1237]], "relaxed_in": "r²SCAN+rVV10", "starting_structure": "a calculated one from the Alexandria database"}, "ground_state": {"method": "r²SCAN+rVV10", "program": "our DFT code", "energy_above_hull_meV_per_atom": 2, "magnetic_order": "none"}, "notes_on_the_results": {"notes": ["Aligned by the mean electrostatic potential, HSE06's valence-band top lies 0.24 eV below r²SCAN+rVV10's, and its conduction-band bottom 0.14 eV above r²SCAN+rVV10's, whose gap is 1.63 eV with the supercell's settings. These values leave out spin–orbit coupling, which narrows the ground state's gap by 0.26 eV. Unless it is said below, a deep level stays put while those edges move, so its depth changes by that edge's shift.", "The level (+2/0) takes more than one electron at once, but there the charge +1 lies 0.03 eV higher, so near that a negative U isn't shown.", "At a charge of −1, with one unpaired electron and 75% of the atoms' spin on three Cd and two Te, it has 3 Cd at 2.71 to 2.76 Å and 1 Mg at 2.94 Å, where Te had 1 Mg at 2.78 Å and 3 Cd at 2.82 Å, and lies 0.5 Å off the site, and one Cd atom has moved 1.2 Å off its site. At a charge of 0, it has 3 Cd at 2.72 to 2.82 Å and 1 Mg at 2.96 Å, where Te had 1 Mg at 2.78 Å and 3 Cd at 2.82 Å, and lies 0.3 Å off the site, and 2 Cd atoms have moved 0.7 to 0.9 Å off their sites. At a charge of +2, it has 3 Cd at 3.07 Å, where Te had 1 Mg at 2.78 Å and 3 Cd at 2.82 Å (of which 1 Mg is now 4.47 Å away), and lies 1.1 Å off the site.", "At a charge of −2 it or the atoms near it can rearrange, but the best such structure that was found misses being stable by 0.04 eV where it comes nearest: it has 1 Mg at 2.67 Å and 3 Cd at 2.79 to 2.85 Å, where Te had 1 Mg at 2.78 Å and 3 Cd at 2.82 Å, and lies 1.0 Å off the site, and one Cd atom has moved 1.4 Å towards the defect's site.", "These energies put the crystal 2 meV per atom above its competing phases of other formulas, which is within the functional's error, so it is taken as level with them, which narrows the chemical potentials' range or fixes them.", "At a charge of 0 the defect can capture a hole from the valence-band top, which frees 1.01 eV. The atoms then move, by 16.9 amu^½ Å in mass-weighted distance, and give 0.52 eV to phonons, so the emission peaks at 0.49 eV. Of that relaxation, 0.08 eV is the correction for the cell's size, mostly for the ions' polarisation beyond it. The motion and its forces are only those within the cell. By the forces that set off that motion, the phonons' mean energy is 11 meV, and so the Huang–Rhys factor is 45. That makes the band 0.18 eV wide at half its height in the cold, and 0.39 eV at 300 K. The two states' parabolas cross 0.12 eV up, which is the classical barrier to capture without light. Any error in HSE06's gap passes into these energies. This capture is at the level (+1/0), 1.01 eV above the valence-band top and 1.00 eV below the conduction-band bottom. That isn't among the levels above, since the state at a charge of +1 misses being stable by 0.03 eV where it comes nearest. In that state, with one unpaired electron and 55% of the atoms' spin on three Cd, it has 3 Cd at 2.78 to 3.09 Å, where Te had 1 Mg at 2.78 Å and 3 Cd at 2.82 Å (of which 1 Mg is now 3.73 Å away), and lies 0.4 Å off the site. Stiff modes rule the phonons' mean energy, so the Huang–Rhys factor is a lower bound. In our tests in GaN, this method's emission peaks were 0.15 to 0.9 eV too low.", "These further numbers aren't settled. At a charge of −1 the search for a trapped hole found one that is bound by 1.92 eV, but only 19% of it lies on its leading atom.", "With the Fermi level at the valence-band top, the formation energy is 9.37 eV at a charge of −3 and 12.24 eV at −4. By these runs those charges are never stable, and in a larger cell the defect may not keep them.", "The level (0/−1) lies inside r²SCAN's own conduction band, and would leave the gap if it moved with that edge to HSE06's. The level (0/−1) lies so near the conduction-band bottom that the charge −1 may not be stable. Only the nearest neighbours are listed, so longer bonds may be left out."]}, "run_times": {"this_property": ["Our DFT code, r²SCAN single point, 2 runs (8 atoms): 9 s (32 k-points) and 12 s (147 k-points) on 4 vCPUs (AMD EPYC).", "Our DFT code, r²SCAN single point with band energies, 3 runs (8 atoms): from 8 s (32 k-points, bands at 10 k-points) to 14 s (32 k-points, bands at 39 k-points) on 4 vCPUs (AMD EPYC), summing to 33 s.", "Our DFT code, HSE06 single point with band energies (8 atoms, 32 k-points, bands at 1 k-point): 45 s on 16 vCPUs (AMD EPYC).", "Our DFT code, r²SCAN DFPT Γ-point phonons, permittivity and Born charges with their ground state (8 atoms, 75 k-points, 7×7×7 k-mesh for the density and further k-points of its own for the field's response): 57 s on 16 vCPUs (AMD EPYC).", "pydefect, finite-size charge corrections, 29 runs: 2 to 4 s each on 4 vCPUs, summing to 75 s.", "Its runs, timed or not, include those on the perfect crystal, and any on an element, but not those behind its hull of competing phases."]}}